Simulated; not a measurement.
{"formula": "Ta2NbAl", "space_group": "P4/mmm", "property": "Bader charges", "method": {"name": "r²SCAN, with Bader's analysis of the density", "program": "our DFT code", "known_error": "In our tests on over 100 crystals, our DFT code's and VASP's mean charges of an element differed by 0.01 e in the median, and by about 0.3 e at most, in perchlorates, where our DFT code's match a calculation with all the electrons."}, "notes": ["A Bader charge is not an oxidation state: in a salt it's usually smaller, and in an alloy it also counts how the atoms share the space.", "Our own script averages the atoms' charges, and gives any maximum of the density on a bond between two like atoms of a non-metal or metalloid to those atoms.", "Electrons between the atoms, as in an electride, count as an atom's unless the density has a maximum there.", "The values leave out spin–orbit coupling."], "structure": {"cell": {"a": 4.414, "c": 3.566}, "sites": [["Ta", "2e", 0, 0.5, 0.5], ["Nb", "1a", 0, 0, 0], ["Al", "1c", 0.5, 0.5, 0]], "relaxed_in": "r²SCAN", "starting_structure": "a calculated one from the Alexandria database"}, "values": {"mean_charges_e": {"Ta": -0.08, "Nb": 0.17, "Al": 0.0}, "mean_basin_volumes_Å3": {"Ta": 19.3, "Nb": 16.7, "Al": 14.3}}, "ground_state": {"method": "r²SCAN", "program": "our DFT code", "energy_above_hull_meV_per_atom": 63, "magnetic_order": "none"}, "notes_on_the_results": {"notes": ["The remaining notes are on the crystal's structure and ground state.", "Spin–orbit coupling takes the ground state's density of states at the Fermi level from 0.48 to 0.58 per eV per atom."]}, "run_times": {"this_property": ["Our DFT code, r²SCAN single point with Bader charges (4 atoms, 3,146 k-points): 34 s on 4 vCPUs (Intel Xeon)."]}}